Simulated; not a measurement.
{"formula": "C18H10Cl2N2O2", "space_group": "P-1", "property": "band gap", "method": {"name": "HSE06, without phonons or spin–orbit coupling, but for the values that name the coupling", "program": "dft", "known_error": ""}, "notes": ["Coordinates of k are in the reciprocal axes of the conventional cell."], "values": {"band_gap_eV": 1.77, "gap_type": "indirect", "valence_top_at": "zone-boundary point k = (0.5, 0, 0)", "conduction_bottom_at": "zone-boundary point k = (0, 0, 0.5)", "least_direct_gap_eV": 1.82, "least_direct_gap_at": "zone-boundary point k = (0.5, 0, 0)", "band_gap_with_spin_orbit_eV": 1.77}, "structure": {"cell": {"a": 3.686, "b": 6.735, "c": 14.34, "alpha": 99.08, "beta": 96.95, "gamma": 97.33}, "sites": [["C", "2i", 0.0595, 0.4294, 0.2467], ["C", "2i", 0.0732, 0.3924, 0.8849], ["C", "2i", 0.0999, 0.5683, 0.8454], ["C", "2i", 0.1249, 0.7858, 0.1698], ["C", "2i", 0.2099, 0.2601, 0.4576], ["C", "2i", 0.2606, 0.6103, 0.3012], ["C", "2i", 0.2938, 0.7885, 0.2617], ["C", "2i", 0.3903, 0.4617, 0.4547], ["C", "2i", 0.4263, 0.6095, 0.3977], ["H", "2i", 0.0289, 0.2911, 0.2766], ["H", "2i", 0.146, 0.9239, 0.1399], ["H", "2i", 0.2064, 0.3937, 0.9566], ["H", "2i", 0.2351, 0.0963, 0.5723], ["H", "2i", 0.4469, 0.9294, 0.3026], ["O", "2i", 0.012, 0.866, 0.6012], ["N", "2i", 0.3391, 0.2256, 0.5486], ["Cl", "2i", 0.3429, 0.7927, 0.9142]], "relaxed_in": "r²SCAN+rVV10", "starting_structure": "a measured one from the Crystallography Open Database"}, "ground_state": {"method": "r²SCAN+rVV10", "program": "dft", "energy_above_hull_meV_per_atom": 276, "band_gap_eV": 1.26, "magnetic_order": "none"}, "notes_on_the_results": {"notes": ["Spin–orbit coupling doesn't change the gap in r²SCAN on this structure, and so is taken not to change HSE06's."]}, "run_times": {"this_property": ["HSE06 single point with band energies (34 atoms, 48 k-points, bands at 5 k-points): 37 s on 32 vCPUs (AMD EPYC).", "r²SCAN single point, 2 runs (34 atoms): 9 s (30 k-points) and 15 s (120 k-points) on 16 vCPUs (AMD EPYC).", "r²SCAN single point with band energies, 2 runs (34 atoms, 30 k-points): 7 s (bands at 52 k-points) and 14 s (bands at 106 k-points) on 16 vCPUs (AMD EPYC).", "r²SCAN+SOC single point with band energies (34 atoms, 30 k-points, with a search for the band edges over many further k-points): 21 s on 16 vCPUs (AMD EPYC).", "Together these used 37 vCPU-minutes.", "Of these, the runs added for a study of the band edges with spin–orbit coupling (methods run: r²SCAN, r²SCAN+SOC) used 18 vCPU-minutes.", "A calculation may also rest on runs that weren't added for it."]}}